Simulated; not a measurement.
{"formula": "NdZnPO", "space_group": "R-3m", "property": "shifts of the vibrations at Γ with pressure", "method": {"name": "harmonic modes at Γ, from force constants by perturbation theory in r²SCAN, in cells with 2% less and more volume, with the shape and atoms relaxed", "program": "Our DFT code, with our own scripts for the modes and their slopes", "known_error": "In our tests on 14 insulators without moments, half of 62 measured slopes, all under 10 cm⁻¹ per GPa, were met within 0.4, and nine in ten within 1.1."}, "notes": ["A Grüneisen parameter is −d ln ν/d ln V, and a slope is that times the frequency over the bulk modulus, both at zero pressure and 0 K.", "In our tests, two codes' Grüneisen parameters differed by up to 0.15 for lines above 170 cm⁻¹, and mostly by up to 0.4 for those from 90 to 150, and none under 90 was compared. For a line near 90 cm⁻¹ that pressure softens fast, they were −5.9 and −4.4.", "Polar modes are taken at their transverse frequencies.", "Our tests of these vibrations against measurement had no crystal with a partly filled 4f shell in the core.", "The remaining notes are on the crystal's structure and ground state.", "Nd is calculated as trivalent, with its 4f electrons held in the core, so their moment and levels are left out. Its PAW file is pslibrary's, regenerated with an added f projector that was set by agreement with VASP.", "The gap in r²SCAN is typically 20 to 30% too narrow, by our tests."], "caution": "The crystal's structure or ground state is in some doubt; see the notes after the results.", "values": {"highest_mode_slope_cm-1_per_GPa": 3.0, "highest_mode_gruneisen_parameter": 0.71, "least_gruneisen_parameter_of_modes_from_50_cm-1": 0.3, "modes": [{"frequency_cm-1": 76, "symmetry": "Eg", "allowed_in": "Raman", "gruneisen_parameter": 0.3, "slope_cm-1_per_GPa": 0.2, "kinetic_energy_and_motion": "Zn 49%, Nd 30%, P 20%"}, {"frequency_cm-1": 87, "symmetry": "Eu", "allowed_in": "infrared", "gruneisen_parameter": 2.4, "slope_cm-1_per_GPa": 2.0, "kinetic_energy_and_motion": "Zn 50%, Nd 35%"}, {"frequency_cm-1": 111, "symmetry": "Eg", "allowed_in": "Raman", "gruneisen_parameter": 1.5, "slope_cm-1_per_GPa": 1.6, "kinetic_energy_and_motion": "Nd 68%, Zn 25%"}, {"frequency_cm-1": 132, "symmetry": "A1g", "allowed_in": "Raman", "gruneisen_parameter": 2.4, "slope_cm-1_per_GPa": 3.0, "kinetic_energy_and_motion": "Zn 98%"}, {"frequency_cm-1": 136, "symmetry": "A2u", "allowed_in": "infrared", "gruneisen_parameter": 1.8, "slope_cm-1_per_GPa": 2.3, "kinetic_energy_and_motion": "Zn 52%, Nd 35%"}, {"frequency_cm-1": 182, "symmetry": "A1g", "allowed_in": "Raman", "gruneisen_parameter": 0.95, "slope_cm-1_per_GPa": 1.7, "kinetic_energy_and_motion": "Nd 91%"}, {"frequency_cm-1": 224, "symmetry": "A2u", "allowed_in": "infrared", "gruneisen_parameter": 2.64, "slope_cm-1_per_GPa": 5.7, "kinetic_energy_and_motion": "P 65%, Zn 21%; stretches Zn–P"}, {"frequency_cm-1": 274, "symmetry": "Eu", "allowed_in": "infrared", "gruneisen_parameter": 1.74, "slope_cm-1_per_GPa": 4.6, "kinetic_energy_and_motion": "P 73%, Zn 24%; stretches Zn–P"}, {"frequency_cm-1": 285, "symmetry": "Eg", "allowed_in": "Raman", "gruneisen_parameter": 1.78, "slope_cm-1_per_GPa": 4.8, "kinetic_energy_and_motion": "P 74%, Zn 25%; stretches Zn–P"}, {"frequency_cm-1": 319, "symmetry": "A1g", "allowed_in": "Raman", "gruneisen_parameter": 1.6, "slope_cm-1_per_GPa": 4.9, "kinetic_energy_and_motion": "P 94%; stretches Zn–P"}, {"frequency_cm-1": 340, "symmetry": "Eu", "allowed_in": "infrared", "gruneisen_parameter": 1.87, "slope_cm-1_per_GPa": 6.1, "kinetic_energy_and_motion": "O 90%; stretches Nd–O"}, {"frequency_cm-1": 397, "symmetry": "Eg", "allowed_in": "Raman", "gruneisen_parameter": 1.52, "slope_cm-1_per_GPa": 5.8, "kinetic_energy_and_motion": "O 97%; stretches Nd–O"}, {"frequency_cm-1": 426, "symmetry": "A1g", "allowed_in": "Raman", "gruneisen_parameter": 0.8, "slope_cm-1_per_GPa": 3.3, "kinetic_energy_and_motion": "O 99%; stretches Nd–O"}, {"frequency_cm-1": 437, "symmetry": "A2u", "allowed_in": "infrared", "gruneisen_parameter": 0.71, "slope_cm-1_per_GPa": 3.0, "kinetic_energy_and_motion": "O 81%; stretches Nd–O"}], "bulk_modulus_GPa": 104, "percent_change_of_axes_for_1_percent_of_volume": {"a": 0.31, "c": 0.38}}, "structure": {"cell": {"a": 3.979, "c": 31.129}, "sites": [["Nd", "6c", 0, 0, 0.1186], ["Zn", "6c", 0, 0, 0.3039], ["P", "6c", 0, 0, 0.3853], ["O", "6c", 0, 0, 0.1949]], "relaxed_in": "r²SCAN", "starting_structure": "a calculated one from the Materials Project"}, "ground_state": {"method": "r²SCAN", "program": "our DFT code", "energy_above_hull_meV_per_atom": 0, "magnetic_order_without_4f_moments": "none"}, "notes_on_the_results": {"notes": ["A separate calculation of its harmonic spectrum, by frozen waves, found no imaginary mode at its own wavevectors.", "The remaining notes are on the crystal's structure and ground state.", "Learned potentials relaxed some other structures of this formula and put them higher, and DFT didn't calculate them, so one may still be lower."]}, "run_times": {"this_property": ["Our DFT code, r²SCAN relaxation in a fixed cell, 5 runs (8 atoms, 338 k-points): from 10 s to 17 s (both of those: 4 steps) on 16 vCPUs (AMD EPYC), summing to 59 s.", "Our DFT code, r²SCAN DFPT Γ-point phonons with their ground state, 3 runs (8 atoms, 98 k-points): 65 s to 1.9 min each on 16 vCPUs, summing to 4.6 min.", "Together these used 89 vCPU-minutes."]}}